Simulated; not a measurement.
{"material": "amorphous Si₄O₅N₂", "defect": "Cl in place of N", "method": "These results are calculated by density functional theory, in the hybrid HSE06 unless a key names another functional. The film is modelled by 6 periodic cells, with no surface, which were chosen from 32 for a low energy, a wide gap and few dangling bonds. First learned NEP potentials quenched them from the melt at about 4 K/ps and a chosen density, with springs against gas molecules, and the learned PET-MAD-S 1.6 annealed those. r²SCAN then aged each by keeping whichever of over 100 local disturbances lowered it, and r²SCAN+rVV10 relaxed it to zero stress. Plain r²SCAN then relaxed its atoms once more. Each site is a random N atom of a cell. The film only relaxes about the defect, and isn't melted or annealed with it, so an impurity that was there during growth may be bonded otherwise. Our plane-wave PAW DFT code relaxed each charge at fixed volume and spin, first in r²SCAN (500 eV) from distorted starts and from the neighbouring charges' structures, and then in HSE06 (450 eV) from the best of those, at the k-point (¼, ¼, ¼), with Γ too for the band edges. Spin–orbit coupling and zero-point motion are left out. Charged cells have Kumagai and Oba's correction, and vertical levels that of Gake et al., both in our own code, with the film's dielectric constants from perturbation theory in r²SCAN, at Γ in one to three of its cells. A carrier that is trapped away from the defect gets a point charge of its own, even in a neutral cell. Where such a neutral has one pair and no spin, the defect's point charge is shifted by the dipole of the ions' moves. With a distant carrier the correction is rough, and can be off by more than the error stated below.", "known_error": "In our tests, mostly on vacancies, H and main-group guests in oxides and nitrides, a site's thermodynamic level in HSE06 moved by 0.05 eV in VASP at the same structures (root mean square), by 0.2 in a cell four times as large, and by 0.2 with 60% more starts, which moved a mean of six sites by 0.1. Most hardly moved, and a few by 1 eV or more. Those starts moved HSE06's vertical levels by 0.4 eV, and formation energies in both HSE06 and r²SCAN by 0.2, apart from two sites in Si₃N₄. Where we compared them, HSE06's gaps of such cells lay from about 1.5 eV under measured ones (SiO₂ and AlN) to about 1 over (Nb₂O₅), so whether a level near an edge is in a real film's gap isn't settled.", "check_against_measurements": "We found no measured level of an identified defect in an amorphous nitride. In HSE06, eleven vertical levels in amorphous oxides were 0.9 eV from measured absorption, photoemission and detrapping energies (root mean square), which misses our bar of 0.6, though an absorption also has the attraction that these leave out. The error in a change was 1.2 eV, against 2.1 for predicting none. HSE06's thermodynamic levels in two silicate glasses failed against redox potentials in melts: under 80% of pairs were in order, and changes were worse than predicting none. A melt compensates each charge and these cells don't, and the errors follow the defect's charge, by about 1 eV for each unit.", "warnings": ["Some of these results are doubtful; see the notes after them."], "definitions": "A level is the Fermi level at which two relaxed charges are equal in energy, whatever barrier lies between them. A vertical level keeps the atoms of its first charge, and has no attraction between electron and hole. Each method's edges are its own highest filled and lowest empty levels of the same cell with nothing added. They can be tail states, and they and the film's own traps can lie on the miscoordinated atoms that a fast quench leaves. U is the level at which a charge gains an electron less that at which it loses one. It is given only at sites where every carrier is on or beside the defect, so its mean needn't be the difference of the mean levels. A carrier counts as spread if under about half of it lies in a sphere of 15 atoms' volume. So small a cell can't hold a shallow, hydrogen-like state. A state with no unpaired electron is spin-restricted. Each method has its own state of each charge, which is the lowest that it found before any correction, except that one with a spread carrier has to be 0.7 eV lower to count, and one with a carrier trapped elsewhere 0.5 eV. Charges that weren't tried can be lower, as the film itself can trap further carriers. A bond is any contact within 0.45 Å of the covalent radii's sum that no third atom bridges at over 80°. But two cations, or two anions, that have two N or O neighbours in common count as bonded only if they share a filled orbital near the gap. Formation energies have the Fermi level at the method's own valence edge, and exchange atoms with Cl₂ molecules and N₂ molecules. They leave out what the glass itself gained, where undoing the defect shows a gain. An atom's spin or share is that in its Voronoi cell. Where a state lists contacts between the film's cations, two that have an N or O neighbour in common appear only if they share a filled orbital near the gap. A real bond can be missing from that list.", "charges_tried": ["+2", "+1", "0", "−1"], "site": "1 of 6", "place_angstrom": [10.29, 5.96, 1.54], "bonds_of_the_N_that_was_there_in_r2scan": "Si at 1.75, Si at 1.76, Si at 1.77 Å", "the_host_cells_atoms_by_number_of_bonds_in_r2scan": {"N": {"3": 20}, "O": {"2": 50}, "Si": {"4": 40}}, "structure_before_relaxing_made_from_the_r2scan_host": {"lattice_angstrom": [[11.574, -0.04, 0.203], [-0.044, 11.236, -0.075], [0.204, -0.074, 11.599]], "positions_angstrom": {"N1": [2.67, 6.9, 1.96], "N2": [1.54, 3.91, 9.04], "N3": [3.67, 4.65, 10.01], "N4": [10.98, 0.37, 2.3], "N5": [0.62, 5.3, 3.11], "N6": [0.27, 7.25, 7.81], "N7": [1.15, 5.14, 0.28], "N8": [6.5, 8.74, 4.16], "N9": [2.75, 3.07, 4.61], "N10": [1.92, 1.65, 2.44], "N11": [7.87, 10.14, 11.27], "N12": [1.7, 2.28, 6.72], "N13": [1.36, 7.11, 5.52], "N14": [8.42, 1.54, 7.54], "N15": [3.26, 4.47, 2.18], "N16": [1.49, 9.8, 2.0], "N17": [11.43, 2.34, 4.51], "N18": [8.1, 7.32, 2.9], "N19": [2.43, 0.16, 0.03], "O20": [5.03, 6.6, 9.18], "O21": [5.14, 10.23, 11.0], "O22": [9.09, 9.21, 4.62], "O23": [10.49, 8.68, 2.41], "O24": [7.11, 7.86, 7.9], "O25": [2.79, 9.64, 9.6], "O26": [0.71, 4.52, 5.67], "O27": [4.56, 1.7, 6.12], "O28": [4.95, 10.43, 5.58], "O29": [8.1, 6.98, 5.73], "O30": [11.71, 1.29, 11.48], "O31": [6.52, 8.1, 10.41], "O32": [8.93, 1.25, 0.52], "O33": [4.67, 2.24, 2.72], "O34": [6.33, 2.94, 8.44], "O35": [5.36, 6.6, 2.75], "O36": [9.65, 4.29, 3.81], "O37": [0.66, 7.75, 0.39], "O38": [8.67, 1.97, 4.79], "O39": [6.57, 4.82, 10.17], "O40": [9.39, 6.57, 8.12], "O41": [7.19, 5.27, 7.56], "O42": [3.96, 11.08, 2.03], "O43": [6.07, 8.76, 1.37], "O44": [10.72, 8.95, 6.55], "O45": [6.19, 0.11, 3.42], "O46": [8.95, 7.99, 0.44], "O47": [11.11, 3.14, 2.02], "O48": [4.96, 9.07, 8.33], "O49": [9.83, 3.55, 6.44], "O50": [6.29, 0.99, 0.99], "O51": [2.81, 6.11, 7.8], "O52": [3.79, 3.86, 7.25], "O53": [8.78, 3.76, 8.95], "O54": [-0.03, 10.13, 4.14], "O55": [10.63, 6.48, 5.3], "O56": [3.46, 11.07, 7.55], "O57": [9.87, 8.58, 9.67], "O58": [10.29, 10.28, -0.01], "O59": [2.61, 8.63, 7.2], "O60": [1.62, 1.22, 9.22], "O61": [2.36, 2.65, 11.34], "O62": [7.38, 11.01, 5.55], "O63": [10.97, 2.32, 8.45], "O64": [6.02, 0.39, 7.92], "O65": [7.38, 1.24, 10.1], "O66": [10.99, 6.29, 10.4], "O67": [3.18, 8.76, 0.27], "O68": [9.99, 0.11, 6.04], "O69": [4.81, 6.0, 0.34], "Si70": [4.82, 0.29, 6.83], "Si71": [9.46, 7.47, 1.89], "Si72": [10.55, 7.19, 9.12], "Si73": [10.32, 9.93, 5.36], "Si74": [7.99, 6.66, 7.31], "Si75": [7.72, 0.6, 11.55], "Si76": [11.48, 6.28, 0.26], "Si77": [3.31, 2.71, 6.21], "Si78": [10.71, 4.64, 2.61], "Si79": [1.83, 5.39, 1.9], "Si80": [1.97, 8.3, 1.23], "Si81": [9.33, 9.21, 11.08], "Si82": [0.55, 5.83, 4.74], "Si83": [7.03, 1.47, 8.54], "Si84": [4.16, 6.0, 1.83], "Si85": [5.09, 5.49, 10.39], "Si86": [9.56, 2.81, 7.87], "Si87": [7.22, 4.23, 8.8], "Si88": [0.19, 1.89, 2.67], "Si89": [10.39, 0.54, 0.69], "Si90": [3.44, 9.58, 8.15], "Si91": [3.52, 10.02, 10.98], "Si92": [2.18, 4.1, 10.68], "Si93": [6.43, 7.84, 2.67], "Si94": [6.4, 9.29, 11.47], "Si95": [2.42, 0.09, 1.76], "Si96": [11.45, 9.98, 2.73], "Si97": [1.88, 7.21, 7.16], "Si98": [5.89, 7.92, 8.93], "Si99": [1.03, 2.44, 8.3], "Si100": [5.31, 0.81, 2.28], "Si101": [11.34, 7.48, 6.39], "Si102": [2.99, 4.64, 8.42], "Si103": [8.55, 0.85, 5.99], "Si104": [1.13, 3.0, 5.26], "Si105": [1.7, 1.26, 10.84], "Si106": [8.04, 8.01, 4.49], "Si107": [6.23, 10.35, 4.61], "Si108": [3.19, 2.88, 2.95], "Si109": [9.87, 3.07, 4.88], "Cl110": [10.29, 5.96, 1.54]}}, "gap_in_hse06_ev": 5.95, "gap_in_r2scan_ev": 4.99, "levels": [{"charges": "+2/+1", "above_valence_edge_in_hse06_ev": 2.17, "below_conduction_edge_in_hse06_ev": 3.78, "above_valence_edge_in_r2scan_ev": 1.39, "notes_on_hse06": ["Here a carrier lies mainly on the film's atoms beyond the defect's first neighbours at charge +1, in a trap that the film has anyway or that the defect made."]}, {"charges": "+1/0", "above_valence_edge_in_hse06_ev": 1.28, "below_conduction_edge_in_hse06_ev": 4.67, "above_valence_edge_in_r2scan_ev": 0.69, "notes_on_hse06": ["Here a carrier lies mainly on the film's atoms beyond the defect's first neighbours at charge +1 and 0, in a trap that the film has anyway or that the defect made."]}, {"charges": "0/−1", "above_valence_edge_in_hse06_ev": 5.16, "below_conduction_edge_in_hse06_ev": 0.79, "above_valence_edge_in_r2scan_ev": 4.33, "notes_on_hse06": ["Here a carrier lies mainly on the film's atoms beyond the defect's first neighbours at charge 0, in a trap that the film has anyway or that the defect made."]}, {"charges": "+2/0", "above_valence_edge_in_hse06_ev": 1.72, "below_conduction_edge_in_hse06_ev": 4.23, "above_valence_edge_in_r2scan_ev": 1.04, "notes_on_hse06": ["Here a carrier lies mainly on the film's atoms beyond the defect's first neighbours at charge 0, in a trap that the film has anyway or that the defect made."]}], "vertical_levels": [{"from_charge": "+2", "to_charge": "+1", "above_valence_edge_in_hse06_ev": 4.65, "below_conduction_edge_in_hse06_ev": 1.29}, {"from_charge": "−1", "to_charge": "0", "above_valence_edge_in_hse06_ev": 3.47, "below_conduction_edge_in_hse06_ev": 2.48}], "states_in_hse06": [{"charge": "+2", "unpaired_electrons": 0, "lowest_of_the_charges_tried_at_fermi_levels": "below 1.72 eV", "formation_energy_in_hse06_ev": -1.35, "formation_energy_in_r2scan_ev": 0.0, "correction_included_in_hse06_ev": 1.46, "bonds_of_the_added_Cl": "Si at 2.16, Si at 2.49, Si at 2.55 Å", "unpaired_electrons_tried_in_either_method": [0], "starts": {"HSE06": 1, "r²SCAN": 8}, "largest_force_ev_per_angstrom": 0.039, "relaxed_positions_of_atoms_that_moved_over_0.15_angstrom": {"N5": [0.5, 5.35, 2.98], "O36": [9.64, 4.11, 3.86], "O44": [10.59, 8.87, 6.48], "O47": [11.21, 2.98, 2.01], "O66": [11.07, 6.38, 10.27], "Si71": [9.24, 7.91, 1.92], "Si72": [10.54, 7.28, 8.98], "Si76": [11.8, 6.36, -0.08], "Si78": [10.76, 4.33, 2.75], "Si88": [0.26, 1.75, 2.7], "Si93": [6.3, 7.93, 2.68], "Si109": [9.88, 2.9, 4.96], "Cl110": [9.83, 5.54, 1.21]}}, {"charge": "+1", "unpaired_electrons": 1, "carriers": "some trapped elsewhere in the film", "formation_energy_in_hse06_ev": 0.82, "formation_energy_in_r2scan_ev": 1.39, "correction_included_in_hse06_ev": 0.5, "bonds_of_the_added_Cl": "Si at 2.11, Si at 2.37 Å", "atoms_with_most_spin": [{"atom": "Si76", "spin": 0.64, "from_the_added_atom_angstrom": 3.4, "bonds": "O at 1.64, O at 1.64, N at 1.75 Å"}], "other_minima": [{"uncorrected_energy_over_this_in_hse06_ev": 2.35, "unpaired_electrons": 1}], "unpaired_electrons_tried_in_either_method": [1], "starts": {"HSE06": 4, "r²SCAN": 12}, "largest_force_ev_per_angstrom": 0.018, "relaxed_positions_of_atoms_that_moved_over_0.15_angstrom": {"N5": [0.47, 5.38, 2.95], "N7": [1.25, 5.21, 0.13], "O26": [0.7, 4.49, 5.5], "O36": [9.66, 4.11, 3.9], "O37": [0.81, 7.85, 0.32], "O44": [10.59, 8.86, 6.49], "O45": [6.16, 0.21, 3.55], "O47": [11.17, 2.99, 2.03], "O49": [9.93, 3.41, 6.5], "O66": [11.04, 6.47, 10.37], "O67": [3.32, 8.82, 0.36], "Si71": [9.31, 7.76, 1.88], "Si76": [12.33, 6.59, -0.57], "Si78": [10.71, 4.37, 2.72], "Si109": [9.89, 2.9, 4.97], "Cl110": [9.68, 5.5, 1.27]}}, {"charge": "0", "unpaired_electrons": 0, "carriers": "some trapped elsewhere in the film", "lowest_of_the_charges_tried_at_fermi_levels": "above 1.72 eV and below 5.16 eV", "formation_energy_in_hse06_ev": 2.09, "formation_energy_in_r2scan_ev": 2.08, "correction_included_in_hse06_ev": 0.03, "bonds_of_the_added_Cl": "Si at 2.04 Å", "shortest_new_or_shortened_unbridged_contacts_between_the_films_cations": ["Si71–Si76 at 2.47 Å"], "trapped_pairs": [{"what": "a pair of electrons", "mainly_on": [{"atom": "Si76", "share": 0.22, "from_the_added_atom_angstrom": 3.1, "bonds": "O at 1.63, O at 1.65, N at 1.79, Si at 2.48 Å"}, {"atom": "Si71", "share": 0.21, "from_the_added_atom_angstrom": 3.1, "bonds": "O at 1.63, O at 1.65, N at 1.78, Si at 2.48 Å"}]}], "unpaired_electrons_tried_in_either_method": [0, 2], "starts": {"HSE06": 1, "r²SCAN": 30}, "largest_force_ev_per_angstrom": 0.03, "relaxed_positions_of_atoms_that_moved_over_0.15_angstrom": {"N3": [3.54, 4.74, 10.02], "N5": [0.32, 5.42, 2.93], "N7": [0.95, 5.27, 0.26], "N8": [6.57, 8.75, 4.02], "N11": [7.87, 10.25, 11.15], "N13": [1.22, 7.06, 5.46], "N14": [8.43, 1.4, 7.66], "N15": [3.12, 4.51, 2.23], "N17": [11.49, 2.12, 4.59], "N18": [8.21, 7.36, 2.75], "O24": [6.99, 7.83, 7.77], "O26": [0.64, 4.46, 5.47], "O36": [9.7, 4.03, 3.96], "O37": [0.82, 7.94, 0.21], "O38": [8.68, 1.8, 4.91], "O45": [6.25, 0.21, 3.52], "O46": [8.86, 8.14, 0.34], "O47": [11.31, 2.94, 2.1], "O49": [9.93, 3.34, 6.54], "O51": [2.77, 6.06, 7.67], "O55": [10.49, 6.39, 5.31], "O57": [9.84, 8.69, 9.55], "O61": [2.27, 2.79, 11.4], "O62": [7.42, 10.85, 5.64], "O63": [10.96, 2.21, 8.61], "O65": [7.3, 1.37, 10.16], "O66": [10.9, 6.43, 10.4], "O67": [3.31, 8.86, 0.29], "Si71": [9.61, 7.6, 1.68], "Si76": [11.39, 6.6, 0.28], "Si78": [10.6, 4.29, 2.64], "Si79": [1.69, 5.45, 1.85], "Si81": [9.31, 9.33, 10.96], "Si82": [0.38, 5.81, 4.63], "Si86": [9.56, 2.68, 7.98], "Si88": [0.3, 1.72, 2.76], "Si92": [2.02, 4.21, 10.68], "Si93": [6.49, 7.85, 2.53], "Si101": [11.22, 7.38, 6.39], "Si103": [8.56, 0.69, 6.11], "Si109": [9.93, 2.82, 5.01], "Cl110": [9.2, 4.59, 1.18]}}, {"charge": "−1", "unpaired_electrons": 1, "carriers": "on or beside the defect", "lowest_of_the_charges_tried_at_fermi_levels": "above 5.16 eV", "formation_energy_in_hse06_ev": 7.25, "formation_energy_in_r2scan_ev": 6.42, "correction_included_in_hse06_ev": 0.23, "bonds_of_the_added_Cl": "Si at 2.18 Å", "shortest_new_or_shortened_unbridged_contacts_between_the_films_cations": ["Si71–Si76 at 2.45 Å"], "atoms_with_most_spin": [{"atom": "Si78", "spin": 0.34, "from_the_added_atom_angstrom": 2.2, "bonds": "O at 1.65, O at 1.69, N at 1.88, Cl at 2.18 Å"}, {"atom": "Si71", "spin": 0.14, "from_the_added_atom_angstrom": 3.2, "bonds": "O at 1.66, O at 1.70, N at 1.81, Si at 2.45 Å"}, {"atom": "Cl110", "spin": 0.13}, {"atom": "Si76", "spin": 0.1, "from_the_added_atom_angstrom": 3.4, "bonds": "O at 1.64, O at 1.66, N at 1.78, Si at 2.45 Å"}], "unpaired_electrons_tried_in_either_method": [1], "starts": {"HSE06": 1, "r²SCAN": 13}, "largest_force_ev_per_angstrom": 0.033, "relaxed_positions_of_atoms_that_moved_over_0.15_angstrom": {"N5": [0.45, 5.38, 3.01], "N7": [1.01, 5.28, 0.27], "N18": [8.2, 7.33, 2.79], "O36": [9.63, 4.14, 3.95], "O37": [0.88, 7.94, 0.17], "O49": [9.89, 3.4, 6.52], "O61": [2.27, 2.77, 11.39], "O67": [3.34, 8.88, 0.33], "Si71": [9.68, 7.41, 1.75], "Si76": [11.44, 6.59, 0.26], "Si78": [10.45, 4.53, 2.57], "Si92": [2.04, 4.21, 10.69], "Si109": [9.9, 2.92, 4.96], "Cl110": [8.94, 4.43, 1.0]}}], "notes_on_the_results": {"warnings": ["HSE06 often shares a hole between two O in silica, as at five of our six sites of Al there, where spin resonance finds it on one.", "In Si₃N₄, in both HSE06 and r²SCAN, a longer search lowered a few sites of defects in place of N by 2 eV or more, as the network rebonded about them, so these formation energies are the least settled."]}}